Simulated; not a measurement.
{"formula": "Ge4TeSe3", "space_group": "Pmn2_1", "property": "band gap under pressure", "method": {"name": "r²SCAN+rVV10, from cells of slightly less and more volume with the shape and atoms relaxed, at 0 K", "program": "dft", "known_error": "In our tests of r²SCAN on nine mostly stiff crystals without moments, the gap's dE/d ln V was on average 1.0 eV from the measured one and its dE/dP 7 meV per GPa, though a soft crystal's error per GPa can be many times that."}, "notes": ["The slopes leave out spin–orbit coupling, which can change them.", "The remaining notes are on the crystal's structure and ground state.", "Without spin–orbit coupling, a narrow gap in r²SCAN+rVV10 of a compound of Sb, Te, Hg or Tl can be too wide as well as too narrow."], "caution": "Some of these results are doubtful; see the notes after them.", "values": {"gap_slope_with_pressure_meV_per_GPa": -90.5, "gap_slope_with_log_volume_eV": 3.14, "least_direct_gap_slope_with_log_volume_eV": 5.33, "hydrostatic_bulk_modulus_GPa": 34.7}, "measured": ["Measured on Ge4TeSe3 (alloy, P63mc): bulk modulus 20 GPa (synchrotron powder XRD in a diamond anvil cell)."], "structure": {"cell": {"a": 11.43, "b": 5.817, "c": 5.823}, "sites": [["Ge", "2a", 0, 0.2087, 0], ["Ge", "2a", 0, 0.7597, 0.4687], ["Ge", "4b", 0.2452, 0.712, 0.9689], ["Te", "2a", 0, 0.2449, 0.5223], ["Se", "2a", 0, 0.7632, 0.0276], ["Se", "4b", 0.2495, 0.2698, 0.0242]], "relaxed_in": "r²SCAN+rVV10", "starting_structure": "a calculated one from the Alexandria database"}, "ground_state": {"method": "r²SCAN+rVV10", "program": "dft", "energy_above_hull_meV_per_atom": 69, "band_gap_eV": 0.67, "band_gap_with_spin_orbit_eV": 0.62, "magnetic_order": "none"}, "notes_on_the_results": {"notes": ["With 2% less and more volume (steps of 0.02 in ln V), and the shape and atoms relaxed, the pressure changes by +0.73 and −0.66 GPa, which is a bulk modulus of 34.7 GPa. Each 1% of volume changes a by 0.23%, b by 0.40% and c by 0.36%.", "The r²SCAN+rVV10 gap changes by −61 meV when squeezed and by +65 meV when stretched, so dE/d ln V is 3.14 eV and dE/dP is −90.5 meV per GPa.", "The least direct gap changes by −108 meV when squeezed and by +105 meV when stretched, so its dE/d ln V is 5.33 eV and its dE/dP is −153.6 meV per GPa.", "Its elastic constants didn't settle whether the structure is mechanically stable, and these results are for it with its symmetry kept."]}, "run_times": {"this_property": ["r²SCAN+rVV10 relaxation in a fixed cell, 6 runs (16 atoms, 100 k-points): from 36 s (4 steps) to 57 s (5 steps) on 16 vCPUs (AMD EPYC), summing to 4.5 min.", "r²SCAN+rVV10 single point with band energies, 3 runs (16 atoms, 64 k-points, bands at 31 k-points): 15 to 17 s each on 16 vCPUs (AMD EPYC), summing to 47 s.", "Together these used 84 vCPU-minutes."]}}